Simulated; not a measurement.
{"material": "amorphous SiO₂", "defect": "B in place of Si", "method": "These results are calculated by density functional theory, in the hybrid HSE06 unless a key names another functional. The film is modelled by 6 periodic cells, with no surface, which were chosen from 12 for a low energy, a wide gap and few dangling bonds. First the learned potential PET-MAD-S 1.6 quenched them from the melt at about 80 K/ps, with springs to keep hot anions from pairing. r²SCAN then aged each by keeping whichever of over 100 local disturbances lowered it, and r²SCAN+rVV10 relaxed it to zero stress. Plain r²SCAN then relaxed its atoms once more. Each site is a random Si atom of a cell. The film only relaxes about the defect, and isn't melted or annealed with it, so an impurity that was there during growth may be bonded otherwise. Our plane-wave PAW DFT code relaxed each charge at fixed volume and spin, first in r²SCAN (500 eV) from distorted starts and from the neighbouring charges' structures, and then in HSE06 (450 eV) from the best of those, at the k-point (¼, ¼, ¼), with Γ too for the band edges. Spin–orbit coupling and zero-point motion are left out. Charged cells have Kumagai and Oba's correction, and vertical levels that of Gake et al., both in our own code, with the film's dielectric constants from perturbation theory in r²SCAN, at Γ in one to three of its cells.", "known_error": "In our tests, mostly on vacancies, H and main-group guests in oxides and nitrides, a site's thermodynamic level in HSE06 moved by 0.05 eV in VASP at the same structures (root mean square), by 0.2 in a cell four times as large, and by 0.2 with 60% more starts, which moved a mean of six sites by 0.1. Most hardly moved, and a few by 1 eV or more. Those starts moved HSE06's vertical levels by 0.4 eV, and formation energies in both HSE06 and r²SCAN by 0.2, apart from two sites in Si₃N₄. Where we compared them, HSE06's gaps of such cells lay from about 1.5 eV under measured ones (SiO₂ and AlN) to about 1 over (Nb₂O₅), so whether a level near an edge is in a real film's gap isn't settled.", "check_against_measurements": "In HSE06, eleven vertical levels in amorphous oxides were 0.9 eV from measured absorption, photoemission and detrapping energies (root mean square), which misses our bar of 0.6, though an absorption also has the attraction that these leave out. The error in a change was 1.2 eV, against 2.1 for predicting none. HSE06's thermodynamic levels in two silicate glasses failed against redox potentials in melts: under 80% of pairs were in order, and changes were worse than predicting none. A melt compensates each charge and these cells don't, and the errors follow the defect's charge, by about 1 eV for each unit.", "warnings": ["Some of these results are doubtful; see the notes after them."], "definitions": "A level is the Fermi level at which two relaxed charges are equal in energy, whatever barrier lies between them. A vertical level keeps the atoms of its first charge, and has no attraction between electron and hole. Each method's edges are its own highest filled and lowest empty levels of the same cell with nothing added. They can be tail states, and they and the film's own traps can lie on the miscoordinated atoms that a fast quench leaves. U is the level at which a charge gains an electron less that at which it loses one. It is given only at sites where every carrier is on or beside the defect, and the spin on the B changes in both steps with no bond between anions made or broken, so its mean needn't be the difference of the mean levels. A carrier counts as spread if under about half of it lies in a sphere of 15 atoms' volume. So small a cell can't hold a shallow, hydrogen-like state. A state with no unpaired electron is spin-restricted. Each method has its own state of each charge, which is the lowest that it found, except that one with a spread carrier has to be 0.7 eV lower to count, and one with a carrier trapped elsewhere 0.5 eV. Charges that weren't tried can be lower, as the film itself can trap further carriers. A bond is any contact within 0.45 Å of the covalent radii's sum that no third atom bridges at over 80°. Formation energies have the Fermi level at the method's own valence edge, and exchange atoms with α-rhombohedral B and Si. They leave out what the glass itself gained, where undoing the defect shows a gain. If the B held all the change, its formal valence would be the charge plus 4. An atom's spin or share is that in its Voronoi cell.", "charges_tried": ["0", "−1"], "site": "3 of 6", "place_angstrom": [6.75, 11.07, 8.69], "bonds_of_the_Si_that_was_there_in_r2scan": "O at 1.60, O at 1.61, O at 1.61, O at 1.62 Å", "the_host_cells_atoms_by_number_of_bonds_in_r2scan": {"O": {"2": 72}, "Si": {"4": 36}}, "structure_before_relaxing_made_from_the_r2scan_host": {"lattice_angstrom": [[11.573, 0.278, -0.173], [0.278, 11.647, -0.398], [-0.173, -0.398, 12.012]], "positions_angstrom": {"O1": [11.55, 1.8, 0.83], "O2": [6.22, 11.76, 7.34], "O3": [9.06, 4.94, 7.55], "O4": [9.46, 1.67, 4.5], "O5": [2.82, 9.29, 10.07], "O6": [7.83, 0.16, 9.58], "O7": [5.97, 9.45, 3.18], "O8": [5.04, 8.09, 9.3], "O9": [9.36, 8.62, 0.98], "O10": [10.92, 0.62, 6.37], "O11": [7.13, 5.08, 9.16], "O12": [0.29, 8.32, 0.13], "O13": [6.18, 2.17, 6.28], "O14": [11.46, 4.52, 8.47], "O15": [6.84, 6.25, 6.73], "O16": [9.42, 6.23, 2.07], "O17": [9.95, 2.42, 8.13], "O18": [7.97, 3.73, 5.26], "O19": [4.25, 6.67, 6.3], "O20": [4.4, 7.66, 2.12], "O21": [3.64, 11.32, 11.55], "O22": [7.16, 9.54, 8.37], "O23": [1.06, 10.72, 11.32], "O24": [9.03, 8.34, 3.58], "O25": [0.81, 1.28, 8.5], "O26": [10.84, 4.31, 1.14], "O27": [2.21, 3.88, 9.85], "O28": [11.27, 8.5, 5.04], "O29": [9.69, 3.98, 3.41], "O30": [7.28, 8.12, 10.61], "O31": [9.84, 0.25, 11.17], "O32": [7.1, 7.46, 2.0], "O33": [9.38, 9.54, 9.69], "O34": [6.67, 11.41, 4.75], "O35": [1.03, 6.26, 1.43], "O36": [5.77, 2.05, 1.22], "O37": [2.91, 9.65, 0.79], "O38": [0.55, 5.64, 10.83], "O39": [10.62, 11.47, 8.32], "O40": [3.7, 2.53, 2.79], "O41": [3.81, 9.52, 7.5], "O42": [4.88, 0.26, 3.14], "O43": [10.87, 10.9, 0.81], "O44": [11.3, 9.16, 2.58], "O45": [2.97, 0.24, 9.46], "O46": [2.83, 4.79, 7.46], "O47": [3.2, 2.32, 7.94], "O48": [2.83, 7.27, -0.07], "O49": [8.33, 0.5, 6.56], "O50": [5.54, 6.06, 10.92], "O51": [5.14, 8.74, -0.09], "O52": [2.07, 9.24, 5.57], "O53": [10.55, 3.68, 5.95], "O54": [6.18, 2.53, 3.71], "O55": [4.28, 10.4, 4.9], "O56": [2.76, 7.27, 8.41], "O57": [4.34, 1.89, 10.96], "O58": [8.51, 7.28, 8.47], "O59": [1.81, 7.33, 3.75], "O60": [1.57, 6.69, 6.22], "O61": [5.64, 11.17, 9.85], "O62": [9.91, 10.68, 4.3], "O63": [0.06, 3.0, 11.02], "O64": [4.72, 4.18, 9.17], "O65": [2.75, 4.99, 2.92], "O66": [5.87, 7.0, 4.3], "O67": [11.7, 5.56, 3.37], "O68": [1.82, 3.33, 1.11], "O69": [5.49, 4.56, 5.28], "O70": [2.43, 0.01, 6.89], "O71": [6.23, 3.59, 11.29], "O72": [4.28, 4.17, 0.85], "Si73": [10.28, 3.91, 7.55], "Si74": [9.55, 11.15, 9.48], "Si75": [2.54, 10.13, 11.44], "Si76": [1.23, 6.99, 0.02], "Si77": [10.85, 9.31, 1.02], "Si78": [2.36, 0.97, 8.18], "Si79": [3.82, 8.29, 0.74], "Si80": [5.73, 7.65, 10.69], "Si81": [1.28, 7.89, 5.18], "Si82": [9.57, 0.42, 5.51], "Si83": [10.37, 9.19, 3.91], "Si84": [8.11, 8.6, 9.3], "Si85": [7.85, 5.89, 7.96], "Si86": [3.59, 8.6, 8.82], "Si87": [5.63, 6.13, 5.65], "Si88": [8.7, 7.67, 2.13], "Si89": [5.91, 4.7, 10.13], "Si90": [0.65, 4.19, 10.08], "Si91": [2.87, 6.34, 7.09], "Si92": [5.47, 10.8, 3.89], "Si93": [10.89, 1.11, 7.92], "Si94": [5.82, 7.87, 2.92], "Si95": [3.24, 10.19, 6.12], "Si96": [6.72, 0.65, 6.44], "Si97": [4.03, 0.35, 10.66], "Si98": [0.32, 3.05, 0.6], "Si99": [9.45, 3.27, 4.8], "Si100": [10.43, 5.05, 2.49], "Si101": [5.29, 3.13, 0.09], "Si102": [1.47, 5.98, 2.95], "Si103": [3.26, 3.78, 8.63], "Si104": [3.12, 3.77, 1.92], "Si105": [5.14, 1.8, 2.71], "Si106": [6.44, 3.27, 5.12], "Si107": [11.2, 0.36, 0.21], "B108": [6.75, 11.07, 8.69]}}, "gap_in_hse06_ev": 7.48, "gap_in_r2scan_ev": 6.37, "levels": [{"charges": "0/−1", "above_valence_edge_in_hse06_ev": 1.99, "below_conduction_edge_in_hse06_ev": 5.49, "above_valence_edge_in_r2scan_ev": 1.24, "notes_on_hse06": ["Here the spin changes on the atoms beside the B, and hardly on the B itself."]}], "vertical_levels": [{"from_charge": "0", "to_charge": "−1", "above_valence_edge_in_hse06_ev": 3.9, "below_conduction_edge_in_hse06_ev": 3.58}, {"from_charge": "−1", "to_charge": "0", "above_valence_edge_in_hse06_ev": 0.88, "below_conduction_edge_in_hse06_ev": 6.59}], "states_in_hse06": [{"charge": "0", "unpaired_electrons": 1, "carriers": "on or beside the defect", "lowest_of_the_charges_tried_at_fermi_levels": "below 1.99 eV", "formation_energy_in_r2scan_ev": 4.18, "bonds_of_the_added_B": "O at 1.40, O at 1.40, O at 1.48, O at 1.54 Å", "atoms_with_most_spin": [{"atom": "O22", "spin": 0.59, "from_the_added_atom_angstrom": 1.5, "bonds": "B at 1.54, Si at 1.69 Å"}, {"atom": "O6", "spin": 0.39, "from_the_added_atom_angstrom": 1.5, "bonds": "B at 1.48, Si at 1.63 Å"}], "other_minima": [{"uncorrected_energy_over_this_in_hse06_ev": 0.18, "unpaired_electrons": 1}], "unpaired_electrons_tried_in_either_method": [1], "starts": {"HSE06": 3, "r²SCAN": 9}, "largest_force_ev_per_angstrom": 0.015, "relaxed_positions_of_atoms_that_moved_over_0.15_angstrom": {"O2": [6.3, 11.79, 7.55], "O6": [7.81, -0.07, 9.52], "O8": [5.11, 8.28, 9.24], "O18": [7.96, 3.66, 5.39], "O21": [3.74, 11.28, 11.44], "O22": [7.29, 9.77, 8.41], "O29": [9.59, 4.06, 3.49], "O34": [6.6, 11.33, 4.94], "O45": [3.12, 0.22, 9.37], "O50": [5.48, 6.14, 10.77], "O58": [8.37, 7.34, 8.41], "O61": [5.82, 11.17, 9.8], "O68": [1.77, 3.24, 1.24], "Si97": [4.19, 0.32, 10.56]}}, {"charge": "−1", "unpaired_electrons": 0, "lowest_of_the_charges_tried_at_fermi_levels": "above 1.99 eV", "formation_energy_in_r2scan_ev": 5.42, "correction_included_in_hse06_ev": 0.5, "bonds_of_the_added_B": "O at 1.45, O at 1.47, O at 1.47, O at 1.47 Å", "unpaired_electrons_tried_in_either_method": [0], "starts": {"HSE06": 1, "r²SCAN": 7}, "largest_force_ev_per_angstrom": 0.028, "relaxed_positions_of_atoms_that_moved_over_0.15_angstrom": {"O2": [6.32, 11.75, 7.53], "O21": [3.75, 11.27, 11.45], "O29": [9.59, 4.1, 3.49], "O34": [6.65, 11.36, 4.9], "O57": [4.47, 1.81, 10.92], "O61": [5.79, 11.07, 9.76], "Si96": [6.71, 0.62, 6.6], "Si97": [4.23, 0.25, 10.55]}}], "notes_on_the_results": {"warnings": ["HSE06 often shares a hole between two O in silica, as at five of our six sites of Al there, where spin resonance finds it on one."]}}